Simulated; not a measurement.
{"formula": "Ca2Pd2GaAl", "space_group": "Ibam", "property": "orbital make-up of the electronic states", "method": {"name": "r²SCAN, with Löwdin's projections of the states", "program": "our DFT code", "known_error": "In our tests on 61 crystals, our DFT code and VASP agreed within 0.05 eV on a centre and 1 point on a share nine times in ten, but another choice of orbitals often changes a share by 10 to 60% of itself, and typically moves a centre by 0.1 eV, or by 0.3 for an early metal's d and 0.7 for a metal's p."}, "notes": ["Our DFT code projects the states on free atoms' orbitals, made orthogonal by Löwdin's method, and our own script averages over energy, so counts and shares are approximate.", "A shell's centre is the mean energy of the middle 80% of its filled states, over all its element's atoms, and its marks are the means around their 10% and 90% points. Its count includes its share of the bonds, so a formally empty shell has one too.", "Energies are from the Fermi level, and states are counted down to −12 eV, or −17 for Ga 4s, Ga 4p and Al 3p. A shell may have gaps between its marks, so its centre is a mean and needn't be a level. Weight in a distant band can pull a mark far out, and the centre too.", "Densities of states are of both spins, and are converged to about 5%, except beside narrow peaks and in dips. Those at the Fermi level are averaged over about 0.1 eV, so beside a steep edge they take in its tail.", "The rest of the states lies in shells that aren't named, such as most elements' outer s, or in no orbital, as between the atoms. Most metals' empty p shells aren't projected on, so their neighbours' counts and shares take in part of that weight.", "The empty d shell of Ca is projected on for the shares, and not for the counts.", "The d shell of Ca is wide enough to take in part of the neighbours' states, so its weight at the Fermi level can be too high."], "structure": {"cell": {"a": 6.062, "b": 13.903, "c": 6.089}, "sites": [["Ca", "8j", 0.2441, 0.1722, 0], ["Pd", "8j", 0.2439, 0.4019, 0], ["Ga", "4a", 0, 0, 0.25], ["Al", "4b", 0.5, 0, 0.25]], "relaxed_in": "r²SCAN", "starting_structure": "a calculated one from the Alexandria database"}, "values": {"filled_shells": {"Pd 4d": {"electrons_per_atom": 9.5, "centre_eV": -3.5, "lower_mark_eV": -4.6, "upper_mark_eV": -2.6}, "Ga 4s": {"electrons_per_atom": 1.3, "centre_eV": -6.34, "lower_mark_eV": -8.8, "upper_mark_eV": -1.2}, "Ga 4p": {"electrons_per_atom": 2.4, "centre_eV": -3.02, "lower_mark_eV": -6.6, "upper_mark_eV": -0.4}, "Al 3p": {"electrons_per_atom": 2.3, "centre_eV": -3.12, "lower_mark_eV": -6.6, "upper_mark_eV": -0.4}}, "states_at_the_fermi_level_per_eV_per_atom": 0.53, "mean_states_per_eV_per_atom_in_ranges_from_the_fermi_level": {"−1.5 to 0 eV": 0.42, "−0.3 to 0 eV": 0.51, "0 to 0.3 eV": 0.58, "0 to 1.5 eV": 0.45}, "shares_at_the_fermi_level_percent": {"Ca 3d": 28, "Ga 4p": 19, "Al 3p": 18, "Pd 4d": 13, "Ga 4s": 2, "the rest": 21}, "states_at_the_fermi_level_per_eV_per_atom_of_its_element": {"Ca 3d": 0.44, "Pd 4d": 0.2, "Ga 4s": 0.057, "Ga 4p": 0.59, "Al 3p": 0.56}}, "ground_state": {"method": "r²SCAN", "program": "our DFT code", "energy_above_hull_meV_per_atom": 82, "magnetic_order": "none"}, "notes_on_the_results": {"notes": ["Within 1.5 eV of the Fermi level the density of states, per eV and atom and averaged over about 0.1 eV, is highest (0.59) at +0.15 eV. Within 1.5 eV of the Fermi level it is lowest (0.27) at −1.45 eV."]}, "run_times": {"this_property": ["Our DFT code, r²SCAN single point with density of states, 2 runs (12 atoms, 7×7×7 k-mesh, 12×12×12 k-mesh for the density of states): 59 to 69 s each on 16 vCPUs (Intel Xeon).", "Of these, the runs added for the analysis of the shells (methods run: r²SCAN) used 16 vCPU-minutes.", "Of these, the runs added for the analysis of the Fermi level (methods run: r²SCAN) used 18 vCPU-minutes.", "A calculation may also rest on runs that weren't added for it."]}}